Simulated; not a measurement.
{"formula": "Tl5PaS6", "space_group": "C2/m", "property": "orbital make-up of the electronic states", "method": {"name": "r²SCAN+rVV10, with Löwdin's projections of the states", "program": "our DFT code", "known_error": "In our tests on 61 crystals, our DFT code and VASP agreed within 0.05 eV on a centre and 1 point on a share nine times in ten, but another choice of orbitals often changes a share by 10 to 60% of itself, and typically moves a centre by 0.1 eV, or by 0.3 for an early metal's d and 0.7 for a metal's p."}, "notes": ["Our DFT code projects the states on free atoms' orbitals, made orthogonal by Löwdin's method, and our own script averages over energy, so counts and shares are approximate.", "A shell's centre is the mean energy of the middle 80% of its filled states, over all its element's atoms, and its marks are the means around their 10% and 90% points. Its count includes its share of the bonds, so a formally empty shell has one too.", "Energies are from the Fermi level, and states are counted down to −12 eV, or −17 for Tl 6s, Tl 6p, Pa 6d and S 3p. A shell may have gaps between its marks, so its centre is a mean and needn't be a level. Weight in a distant band can pull a mark far out, and the centre too.", "In reality the 5f states of Pa are much changed by spin–orbit coupling and by correlation, which are left out, so their figures are only a rough guide.", "Densities of states are of both spins, and are converged to about 5%, except beside narrow peaks and in dips. Those at the Fermi level are averaged over about 0.1 eV, so beside a steep edge they take in its tail.", "The rest of the states lies in shells that aren't named, such as most elements' outer s, or in no orbital, as between the atoms. Most metals' empty p shells aren't projected on, so their neighbours' counts and shares take in part of that weight.", "The d shell of Pa is wide enough to take in part of the neighbours' states, so its weight in the filled states and at the Fermi level can be too high.", "These states are calculated without spin–orbit coupling, which would split Tl 6p.", "The remaining notes are on the crystal's structure and ground state.", "Few compounds of Pa have been made, so a missing competing phase is likelier than usual."], "values": {"filled_shells": {"Tl 6s": {"electrons_per_atom": 1.7, "centre_eV": -4.57, "lower_mark_eV": -6.5, "upper_mark_eV": -0.7}, "Tl 6p": {"electrons_per_atom": 1.0, "centre_eV": null, "lower_mark_eV": null, "upper_mark_eV": -1.7}, "Pa 6d": {"electrons_per_atom": 2.7, "centre_eV": null, "lower_mark_eV": null, "upper_mark_eV": -0.9}, "Pa 5f": {"electrons_per_atom": 1.6, "centre_eV": -1.69, "lower_mark_eV": -3.5, "upper_mark_eV": -0.6}, "S 3p": {"electrons_per_atom": 4.4, "centre_eV": -2.49, "lower_mark_eV": -5.0, "upper_mark_eV": -1.1}}, "states_at_the_fermi_level_per_eV_per_atom": 0.57, "mean_states_per_eV_per_atom_in_ranges_from_the_fermi_level": {"−1.5 to 0 eV": 0.5, "−0.3 to 0 eV": 0.43, "0 to 0.3 eV": 0.5, "0 to 1.5 eV": 0.23}, "shares_at_the_fermi_level_percent": {"S 3p": 37, "Tl 6s": 36, "Pa 6d": 11, "Pa 5f": 7, "Tl 6p": 5, "the rest": 3}, "states_at_the_fermi_level_per_eV_per_atom_of_its_element": {"Tl 6s": 0.5, "Tl 6p": 0.074, "Pa 6d": 0.75, "Pa 5f": 0.48, "S 3p": 0.43}}, "structure": {"cell": {"a": 7.099, "b": 12.257, "c": 7.663, "beta": 106.75}, "sites": [["Tl", "2a", 0, 0, 0], ["Tl", "4g", 0, 0.3258, 0], ["Tl", "4h", 0, 0.1646, 0.5], ["Pa", "2d", 0, 0.5, 0.5], ["S", "4i", 0.2713, 0, 0.7214], ["S", "8j", 0.2219, 0.3474, 0.707]], "relaxed_in": "r²SCAN+rVV10", "starting_structure": "a calculated one from the Alexandria database"}, "ground_state": {"method": "r²SCAN+rVV10", "program": "our DFT code", "energy_above_hull_meV_per_atom": 19, "magnetic_order": "none"}, "notes_on_the_results": {"notes": ["Part of Tl 6p lies far down, among the s bands, which pull its lower mark down to −12.6 eV, and can pull its centre too, which comes out at −4.88 eV, so neither is given as a value.", "Part of Pa 6d lies far down, among the s bands, which pull its lower mark down to −12.8 eV, and can pull its centre too, which comes out at −4.87 eV, so neither is given as a value.", "Within 1.5 eV of the Fermi level the density of states, per eV and atom and averaged over about 0.1 eV, is highest (1.08) at −1.45 eV. Unaveraged, it is under 0.002, as in a gap or a very light band, from about +0.43 to +1.28 eV."]}, "run_times": {"this_property": ["Our DFT code, r²SCAN+rVV10 single point with density of states (12 atoms, 180 k-points, 1,089-point k-mesh for the density of states): 50 s on 16 vCPUs (Intel Xeon)."]}}